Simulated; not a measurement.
{"formula": "Co2NiSb6", "space_group": "P-31m", "property": "plasma frequency and Fermi velocity", "method": {"name": "r²SCAN", "program": "The DFT code and BoltzTraP2 26.3.1", "known_error": "In our tests on 28 metals, its plasma frequencies missed the measured ones by 13% in the median and were mostly too high, most of all in the magnets Fe and FeSn, at 1.7 and 2.6 times the measured."}, "notes": ["BoltzTraP2 interpolated the bands from 368 irreducible k-points. The sums over the Fermi surface are at 300 K, without spin–orbit coupling. The plasma frequency is Drude's, unscreened. All electrons are taken to have one mean free path λ, which isn't calculated. Correlations that make electrons heavier are left out.", "The remaining notes are on the crystal's structure and ground state.", "r²SCAN puts the magnetic metals Cr, Fe and Co too low in energy beside many of their compounds, so one that has been made can seem unstable, most of all where that element is among its competing phases."], "structure": {"cell": {"a": 6.493, "c": 5.126}, "sites": [["Co", "2c", "1/3", "2/3", 0], ["Ni", "1b", 0, 0, 0.5], ["Sb", "6k", 0.3489, 0, 0.2583]], "relaxed_in": "r²SCAN", "starting_structure": "a calculated one from the Alexandria database"}, "values": {"plasma_frequency_eV": 3.89, "rms_fermi_velocity_1e5_m_per_s": 5.14, "resistivity_times_mean_free_path_1e-16_ohm_m2": 17.4, "lowest_plasma_frequency_eV": 3.6, "highest_plasma_frequency_eV": 4.4, "resistivity_times_mean_free_path_along_best_axis_1e-16_ohm_m2": 13.5, "resistivity_times_mean_free_path_along_worst_axis_1e-16_ohm_m2": 20.3}, "ground_state": {"method": "r²SCAN", "program": "dft", "energy_above_hull_meV_per_atom": 107, "magnetic_order": "none"}, "notes_on_the_results": {"notes": ["The plasma frequency is 3.60 eV in the ab plane and 4.40 along c, with a root mean square of 3.89. On their own k-mesh, these sums have 0.46 states per eV and atom at the Fermi level.", "The resistivity times λ is 20.3 × 10⁻¹⁶ Ω m² in the ab plane and 13.5 along c, with a harmonic mean of 17.4."]}, "run_times": {"this_property": ["r²SCAN single point with band energies (9 atoms, 288 k-points, bands at 56 k-points): 21 s on 4 vCPUs (Intel Xeon).", "r²SCAN single point with band energies, 4 runs (9 atoms, 288 k-points): from 15 s to 18 s (both of those: bands at 320 k-points) on 16 vCPUs, summing to 68 s.", "BoltzTraP2, band interpolation and Boltzmann transport, 3 runs (9 atoms, 5 bands): from 4 s (56 irreducible k-points) to 6 s (368 irreducible k-points) on 4 vCPUs (AMD EPYC), summing to 15 s.", "Together these used 21 vCPU-minutes."]}}